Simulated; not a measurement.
{"formula": "GaAl3O6", "space_group": "P-1", "property": "spin–orbit splittings at the band edges", "method": {"name": "r²SCAN with spin–orbit coupling", "program": "dft", "known_error": "In our tests on 11 semiconductors with no atom heavier than tellurium, r²SCAN's split-off energies were typically 5% under the measured ones (in Carrier and Wei, arXiv:cond-mat/0403409), while its gaps are usually too narrow, and its spin splittings have had only one test against measurement (Sakano et al., arXiv:1205.3005)."}, "notes": ["The bands, and so the gap, were made self-consistent with spin–orbit coupling, with no atom moved.", "The crystal has an inversion, which with time reversal keeps every level twofold, so no band's spins are split.", "Coordinates of k are in the reciprocal axes of the conventional cell.", "The remaining notes are on the crystal's structure and ground state.", "The gap in r²SCAN is typically 20 to 30% too narrow, by our tests."], "values": {"r²SCAN_gap_without_the_coupling_eV": 4.65, "r²SCAN_gap_with_the_coupling_eV": 4.65, "valence_top_at": "zone-boundary point k = (0.5, 0, 0.5)", "conduction_bottom_at": "Γ", "valence_spin_splitting_meV": 0, "valence_spin_splitting_coefficient_α_eV_Å": 0, "conduction_spin_splitting_meV": 0, "conduction_spin_splitting_coefficient_α_eV_Å": 0}, "measured": ["Measured on Al3GaO6 (alloy, R-3c): band gap 7.88 eV (film, XPS energy-loss onset)."], "structure": {"cell": {"a": 5.67, "b": 5.864, "c": 6.13, "alpha": 76.17, "beta": 76.28, "gamma": 89.99}, "sites": [["Ga", "2i", 0.2041, 0.2051, 0.181], ["Al", "2i", 0.2035, 0.7043, 0.1822], ["Al", "2i", 0.3173, 0.0799, 0.6822], ["Al", "2i", 0.3179, 0.579, 0.6813], ["O", "2i", 0.1093, 0.3299, 0.6803], ["O", "2i", 0.1165, 0.8329, 0.6678], ["O", "2i", 0.2577, 0.5078, 0.003], ["O", "2i", 0.2586, 0.9907, 0.0034], ["O", "2i", 0.433, 0.6613, 0.3453], ["O", "2i", 0.4389, 0.1643, 0.3518]], "relaxed_in": "r²SCAN", "starting_structure": "an ordered model of a disordered alloy, made by putting other elements into a structure from the Materials Project or the Crystallography Open Database and relaxing it with the learned potential PET-OMat"}, "ground_state": {"method": "r²SCAN", "program": "dft", "energy_above_hull_meV_per_atom": 12, "magnetic_order": "none"}, "notes_on_the_results": {"notes": ["Without the coupling, neither edge is a threefold level that lies clear of the other bands, so no split-off energy is given."]}, "run_times": {"this_property": ["r²SCAN+SOC single point with band energies (20 atoms, 48 k-points, with a search for the band edges over many further k-points): 13 s on 16 vCPUs (AMD EPYC)."]}}